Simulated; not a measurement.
{"formula": "NaBaInSe3", "space_group": "Cmcm", "property": "spin–orbit splittings at the band edges", "method": {"name": "r²SCAN with spin–orbit coupling", "program": "dft", "known_error": "In our tests on 11 semiconductors with no atom heavier than tellurium, r²SCAN's split-off energies were typically 5% under the measured ones (in Carrier and Wei, arXiv:cond-mat/0403409), while its gaps are usually too narrow, and its spin splittings have had only one test against measurement (Sakano et al., arXiv:1205.3005)."}, "notes": ["The bands, and so the gap, were made self-consistent with spin–orbit coupling, with no atom moved.", "The crystal has an inversion, which with time reversal keeps every level twofold, so no band's spins are split.", "The remaining notes are on the crystal's structure and ground state.", "The gap in r²SCAN+rVV10 is typically 20 to 30% too narrow, by our tests."], "structure": {"cell": {"a": 4.307, "b": 14.591, "c": 10.886}, "sites": [["Na", "4a", 0, 0, 0], ["Ba", "4c", 0, 0.2545, 0.25], ["In", "4c", 0, 0.537, 0.25], ["Se", "4c", 0, 0.9283, 0.25], ["Se", "8f", 0, 0.3563, 0.5659]], "relaxed_in": "r²SCAN+rVV10", "starting_structure": "a calculated one from the Alexandria database"}, "values": {"r²SCAN_gap_without_the_coupling_eV": 1.57, "r²SCAN_gap_with_the_coupling_eV": 1.47, "valence_top_at": "Γ", "conduction_bottom_at": "Γ", "valence_spin_splitting_meV": 0, "valence_spin_splitting_coefficient_α_eV_Å": 0, "conduction_spin_splitting_meV": 0, "conduction_spin_splitting_coefficient_α_eV_Å": 0}, "ground_state": {"method": "r²SCAN+rVV10", "program": "dft", "energy_above_hull_meV_per_atom": 43, "magnetic_order": "none"}, "notes_on_the_results": {"notes": ["Without the coupling, neither edge is a threefold level that lies clear of the other bands, so no split-off energy is given."]}, "run_times": {"this_property": ["r²SCAN single point, 2 runs (12 atoms): 18 s (120 k-points) and 19 s (48 k-points) on 4 vCPUs (Intel Xeon).", "r²SCAN single point with band energies (12 atoms, 48 k-points, bands at 52 k-points): 10 s on 16 vCPUs (Intel Xeon).", "r²SCAN single point with band energies, 2 runs (12 atoms, 48 k-points): 13 s (bands at 9 k-points) and 21 s (bands at 7 k-points) on 4 vCPUs (Intel Xeon).", "r²SCAN+SOC single point with band energies (12 atoms, 48 k-points, with a search for the band edges over many further k-points): 9 s on 16 vCPUs (AMD EPYC).", "Together these used 9.8 vCPU-minutes."]}}